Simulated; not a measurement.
{"formula": "SrHfWO6", "space_group": "P-31c", "property": "elastic stiffness", "method": {"name": "r²SCAN, from the stresses under strains of about 1% with the atoms relaxed, at 0 K", "program": "dft", "known_error": "In our tests of r²SCAN on semiconductors and insulators without moments, the bulk modulus was typically 6% from the measured one (167 crystals), and the shear modulus 4%, mostly too high (57)."}, "notes": ["The constants are the independent ones, in Voigt's notation, with x along a and y in the plane of a and b.", "The first three moduli are a polycrystal's, as Hill's means of Reuss's and Voigt's bounds, and they give the sound speeds and the Debye temperature. The hydrostatic bulk modulus is a single crystal's, in the limit of zero pressure. The minimum conductivity is Cahill's estimate of what vibrations alone would carry in the same solid fully disordered, at high temperature, and isn't the crystal's.", "An elastically stable crystal can still have unstable vibrations.", "The values leave out spin–orbit coupling.", "The remaining notes are on the crystal's structure and ground state.", "In a wide-gap oxide of Ti, V, Nb, Ta, Mo or W, the gap in r²SCAN is typically 0 to 15% below the measured edge of absorption, by our tests."], "caution": "Some of these results are doubtful; see the notes after them.", "values": {"bulk_modulus_GPa": 101, "shear_modulus_GPa": 45.4, "young_modulus_GPa": 118, "poisson_ratio": 0.3, "elastically_stable": true, "elastic_constants_GPa": {"C11": 239, "C12": 124, "C13": 55.1, "C33": 95.4, "C44": 39.1, "C15": 16.1}, "density_g_per_cm3": 6.93, "hydrostatic_bulk_modulus_GPa": 85.7, "bulk_modulus_bounds_GPa": [85.7, 116], "shear_modulus_bounds_GPa": [41.2, 49.7], "universal_anisotropy_index": 1.4, "bulk_over_shear_modulus": 2.22, "young_moduli_along_x_y_z_GPa": [151, 151, 78.7], "linear_compressibilities_along_x_y_z_per_TPa": [1.41, 1.41, 8.85], "longitudinal_sound_speed_km_per_s": 4.82, "transverse_sound_speed_km_per_s": 2.56, "mean_sound_speed_km_per_s": 2.86, "debye_temperature_K": 349, "minimum_lattice_thermal_conductivity_W_per_m_K": 0.93}, "structure": {"cell": {"a": 5.354, "c": 10.536}, "sites": [["Sr", "2b", 0, 0, 0], ["Hf", "2c", "1/3", "2/3", 0.25], ["W", "2d", "2/3", "1/3", 0.25], ["O", "12i", 0.021, 0.3894, 0.6467]], "relaxed_in": "r²SCAN", "starting_structure": "a calculated one from the Alexandria database"}, "ground_state": {"method": "r²SCAN", "program": "dft", "energy_above_hull_meV_per_atom": 101, "magnetic_order": "none"}, "notes_on_the_results": {"notes": ["The crystal is so anisotropic that its polycrystal's bulk modulus, and what follows from that, is only a rough guide."]}, "run_times": {"this_property": ["r²SCAN relaxation in a fixed cell for the elastic constants, 5 runs (18 atoms, 75 k-points): from 7 s (1 step) to 20 s (5 steps) on 16 vCPUs (AMD EPYC), summing to 83 s."]}}